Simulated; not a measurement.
{"formula": "Eu2Tl3In", "space_group": "P3m1", "property": "relaxed structure and formation energy", "method": {"name": "r²SCAN", "program": "our DFT code", "known_error": "On alloys and other crystals with few anions or none in our tests, it missed measured formation enthalpies by 0.05 eV per atom and volumes by 1.5% on average. Its competing phases and elements may have used any of our builds. Put on one zero, their energies agreed within 0.13 meV per atom in nine of ten, but about one magnetic run in fifty ended in another state."}, "notes": ["A learned potential took the relaxation's first steps, and DFT finished it. No distortion of lower symmetry was looked for, except any that an order of spins or orbitals brings, so the crystal may be unstable against one.", "The values with spin–orbit coupling rest on a further run, with no atom moved and the spins started along c. All the others leave it out. In our tests on six compounds, our DFT code and VASP differed by 0.01 eV per atom on average in the coupling's effect on the formation energy.", "The hull is built from a list of measured and predicted phases of these elements, in the same method. Most of those were relaxed by a learned potential and then loosely by DFT, which in a few left the potential's cell as it was.", "Without spin–orbit coupling, which lowers free atoms of Tl, Pb, Bi and Po, the cohesive energy is too high.", "The states at the Fermi level are averaged over about 0.1 eV.", "A label such as Eu1 counts that element's sites, in the structure's order.", "Our list of phases has no other structure of this formula, so none was compared.", "r²SCAN puts Eu's filled 4f levels too high, which narrows the gap of a compound of divalent Eu or closes it, and its volume can be 5% too small.", "r²SCAN can choose the wrong magnetic order in a metal."], "structure": {"cell": {"a": 5.053, "c": 8.018}, "sites": [["Eu", "1a", 0, 0, 0], ["Eu", "1a", 0, 0, 0.4994], ["Tl", "1b", "1/3", "2/3", 0.2021], ["Tl", "1b", "1/3", "2/3", 0.7951], ["Tl", "1c", "2/3", "1/3", 0.305], ["In", "1c", "2/3", "1/3", 0.7072]], "relaxed_in": "r²SCAN", "before_relaxation": {"source": "a calculated one from the Open Quantum Materials Database", "space_group": "P3m1", "cell": {"a": 5.018, "c": 7.863}, "sites": [["Eu", "1a", 0, 0, 0], ["Eu", "1a", 0, 0, 0.4993], ["Tl", "1b", "1/3", "2/3", 0.2022], ["Tl", "1b", "1/3", "2/3", 0.7957], ["Tl", "1c", "2/3", "1/3", 0.3023], ["In", "1c", "2/3", "1/3", 0.7045]]}}, "values": {"formation_energy_eV_per_atom": -0.486, "energy_above_hull_meV_per_atom": 4, "cohesive_energy_eV_per_atom": 2.65, "band_gap_eV": 0.0, "states_at_fermi_level_per_eV_per_atom": 0.21, "unenhanced_sommerfeld_coefficient_mJ_per_K2_per_mol_of_atoms": 0.49, "density_g_per_cm3": 9.66, "volume_Å3_per_atom": 29.55, "magnetic_order": "antiferromagnetic", "kind_of_order_is_decided_in_this_method": true, "net_moment_μB_per_formula_unit": 0.0, "formation_energy_with_spin_orbit_eV_per_atom": -0.526, "band_gap_with_spin_orbit_eV": 0.0, "states_at_fermi_level_with_spin_orbit_per_eV_per_atom": 0.25, "dimensions_of_bonding": 3, "is_polar": true, "nearest_neighbours_Å": {"Tl–In": 3.0, "Tl–Tl": 3.03, "Eu–Tl": 3.31}, "neighbours": {"Eu1": "9 Tl (3 at 3.34, 3 at 3.35 and 3 at 3.81 Å), 3 In at 3.74 Å and 2 Eu at 4.00 and 4.01 Å", "Eu2": "9 Tl (3 at 3.31, 3 at 3.76 and 3 at 3.77 Å), 3 In at 3.36 Å and 2 Eu at 4.00 and 4.01 Å", "Tl1": "4 Tl (3 at 3.03 and 1 at 3.26 Å) and 6 Eu (3 at 3.34 and 3 at 3.77 Å)", "Tl2": "3 In at 3.00 Å, 1 Tl at 3.26 Å and 6 Eu (3 at 3.35 and 3 at 3.76 Å)", "Tl3": "3 Tl at 3.03 Å, 1 In at 3.23 Å and 6 Eu (3 at 3.31 and 3 at 3.81 Å)", "In": "4 Tl (3 at 3.00 and 1 at 3.23 Å) and 6 Eu (3 at 3.36 and 3 at 3.74 Å)"}, "lowest_mixture_of_other_formulas": [{"formula": "EuTl2", "space_group": "P6_3/mmc", "share_of_atoms": 0.75, "formation_energy_eV_per_atom": -0.437, "structure_is_from": "the Materials Project"}, {"formula": "EuIn2", "space_group": "P6_3/mmc", "share_of_atoms": 0.25, "formation_energy_eV_per_atom": -0.647, "structure_is_from": "the Materials Project"}], "energy_above_that_mixture_meV_per_atom": 4}, "notes_on_the_results": {"notes": ["The formation energy is relative to distorted bcc Eu (antiferromagnetic in r²SCAN), hcp Tl and tetragonal In.", "The relaxed crystal is itself among the listed phases, one from OQMD.", "It has no gap, as the valence and conduction bands overlap, by at least 0.32 eV.", "With spin–orbit coupling it has no gap, as the valence and conduction bands overlap by at least 0.15 eV. Without it there is none, as they overlap by at least 0.32 eV. The two overlaps come from different k-points, so a change in them needn't all be the coupling's."]}, "run_times": {"relaxation_and_ground_state": ["The learned potential PET-OMat, first guess at the structure, which DFT may not use (6 atoms): 9 s on 4 vCPUs (Intel Xeon).", "Our DFT code, r²SCAN single point, 7 runs (spin-polarised): from 8 s (6 atoms, 75 k-points) to 75 s (6 atoms, 600 k-points) on 4 vCPUs (Intel Xeon), summing to 3.5 min.", "Our DFT code, r²SCAN single point, 8 runs (spin-polarised): from 8 s (12 atoms, 120 k-points, light settings) to 2.6 min (24 atoms, 216 k-points) on 16 vCPUs, summing to 5.8 min.", "Our DFT code, r²SCAN relaxation (6 atoms, 288 k-points, spin-polarised, 6 steps): 11 s on 16 vCPUs (AMD EPYC).", "Our DFT code, r²SCAN single point with band energies, 3 runs (24 atoms, 216 k-points, spin-polarised): from 2.3 min (bands at 124 k-points) to 11 min (bands at 59 k-points) on 16 vCPUs, summing to 17 min.", "Our DFT code, r²SCAN single point with density of states (24 atoms, 24 k-points, 192-point k-mesh for the density of states, spin-polarised): 2.3 min on 16 vCPUs (Intel Xeon).", "Our DFT code, r²SCAN+SOC single point with density of states (24 atoms, 24 k-points, 192-point k-mesh for the density of states): 4.3 min on 16 vCPUs (Intel Xeon).", "Our DFT code, r²SCAN+SOC single point with band energies (24 atoms, 24 k-points, bands at 13 k-points): 2.5 min on 16 vCPUs (Intel Xeon).", "Together these used 8.7 vCPU-hours."]}}